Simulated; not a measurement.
{"formula": "VB2", "space_group": "P6/mmm", "property": "relaxed structure and ground state", "method": {"name": "r²SCAN-L", "program": "VASP 6.6.1", "in_general": "The crystal is relaxed with density functional theory in VASP, a plane-wave PAW code, using r²SCAN-L, a meta-GGA functional that takes the density's Laplacian in place of the orbitals' kinetic energy, with spin. DFT starts from a learned potential's guess (PET-MAD or PET-OMat) where that lies near the starting structure, and from the starting structure too where the guess goes far. A few collinear magnetic orders are tried wherever a moment survives, and the relaxation keeps the starting symmetry unless such an order lowers it. All this is at 0 K, for perfectly ordered crystals, without zero-point energy, spin–orbit coupling, a Hubbard U or long-range dispersion forces. VASP gives the energies, forces and stresses, and our own optimiser moves the atoms and the cell, with the stress corrected for the finite cutoff. With moments it converges badly in VASP at these settings. In our tests on 16 small magnets a tenth of its runs failed, and only four crystals had a result after four or more hours on 16 CPUs. Four elements that it doesn't take here converged in it to energies that seem too low by over 0.1 eV per atom, and a compound could do the same.", "caveats": ["In our tests this functional took one or more elements, which it isn't run on, to energies that seem too low by over 0.1 eV per atom. A compound could do the same."]}, "structure": {"cell": {"a": 2.987, "c": 3.029}, "sites": [["V", "1a", 0, 0, 0], ["B", "2d", "1/3", "2/3", 0.5]], "relaxed_in": "r²SCAN-L", "starting_structure": "a measured one from the Crystallography Open Database", "before_relaxation": {"space_group": "P6/mmm", "cell": {"a": 2.998, "c": 3.056}, "sites": [["V", "1a", 0, 0, 0], ["B", "2d", "1/3", "2/3", 0.5]]}}, "values": {"volume_Å3_per_atom": 7.8, "density_g_per_cm3": 5.15, "formation_energy_eV_per_atom": -0.711, "band_gap_eV": 0.0, "magnetic_order": "none"}, "measured": ["Measured at 295 K: a = 2.998 Å and c = 3.056 Å (Terlan et al., Acta Crystallographica B, 2015; COD 2107290). The relaxed volume is 1.6% smaller."], "notes_on_the_results": {"notes": ["Relaxed VB₂: space group P6/mmm, 3 atoms in the primitive cell, 7.80 Å³ per atom, 5.15 g/cm³", "Neighbours: V has 12 B at 2.30 Å and 8 V (6 at 2.99 and 2 at 3.03 Å). B has 3 B at 1.72 Å and 6 V at 2.30 Å.", "Formation energy: −0.711 eV per atom, from bcc V (space group Im-3m) and α-rhombohedral B (space group R-3m).", "Magnetism: no moments. No lower state came from starting with parallel or opposed spins.", "Band gap (r²SCAN-L): none, so it is a metal. The density of states at the Fermi level, averaged over about 0.1 eV, is 0.43 per eV per atom."]}, "run_times": {"this_calculation": ["VASP, r²SCAN-L single point, 11 runs (light settings): from 19 s (3 atoms, 1,296 k-points) to 1.8 min (6 atoms, 594 k-points, spin-polarised) on 4 vCPUs, summing to 8.9 min.", "The learned potential PET-OMat, finite-difference Hessian to precondition DFT's relaxation, 2 runs (3 atoms): 10 s each on 4 vCPUs (AMD EPYC).", "VASP, r²SCAN-L relaxation (3 atoms, 10×10×10 k-mesh, 3 steps): 1.8 min on 4 vCPUs (AMD EPYC).", "VASP, r²SCAN-L relaxation (3 atoms, 18×18×18 k-mesh, 3 steps): 85 s on 16 vCPUs (AMD EPYC).", "VASP, r²SCAN-L single point with band energies (3 atoms, 13×13×13 k-mesh, bands at 340 k-points): 69 s on 4 vCPUs (AMD EPYC).", "Together these used 71 vCPU-minutes."]}}